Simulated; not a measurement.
{"title": "The residual resistivity of Cu (fcc) with As on sites of Cu, 12.0 for each 100 of all its sites", "composition, at.%": {"Cu": 88.0, "As": 12.0}, "the perfect crystal": "Cu (fcc), Fm-3m (225)", "series": ["The residual resistivity of Cu (fcc) with As on sites of Cu", "The residual resistivity of Cu (fcc) with defects, about 12 for each 100 of all the crystal's sites", "The residual resistivity of metals with As on sites of the host, about 12 for each 100 of all the crystal's sites"], "method": "The Kubo–Greenwood formula, summed by our own script on the levels and velocities of plane-wave PAW DFT in VASP 6.6.1, in r²SCAN, PBEsol and LDA, all on structures that PBEsol relaxed at 400 eV on 2×2×2 k-points. Each method has one self-consistent run on each cell, on 8 other inequivalent k-points, at 400 eV, with a Gaussian smearing of 0.1 eV and the PBE PAW datasets Cu and As. The runs have no spin, and no moments were tried. A periodic cell conducts perfectly by itself, so each one's conductivity, as a mean over directions, was summed with an added scattering rate η of 0.1 to 0.5 eV (a Lorentzian's half width), and fitted to 1/(ρ + aη) + cη. The result is the cells' mean ρ, and the extrapolation is our own. The atoms are at rest, so it leaves out phonons, as well as grain boundaries, surfaces, spin–orbit coupling and localisation beyond the cell.", "structures found by": "Three supercells of different shapes each had 208 Cu sites. In each, 25 random Cu atoms were replaced by As. Each cell was shaken and relaxed on the learned potential PET-MAD, and PBEsol then relaxed its atoms and its cell. The disorder is frozen in, and wasn't annealed. We didn't calculate whether the crystal would hold so much, or would hold it in this form, so a real film may instead have other defects, clusters or a second phase.", "our tests": "We compared about 680 of our results with about 3 defects for each 100 sites, in PBEsol, with the dilute limit by another method and program, which they needn't match exactly. In hosts with ample carriers, about 530 defects with no spin gave a median of 0.99 times that limit, with four fifths between 0.78 and 1.22 times, and all between 0.3 and 2.5. Another 70 weak scatterers, whose limit is under 5 µΩ·cm, gave 0.8 to 2.3 times, and 34 that were run with spin 0.2 to 1.9. In semimetals and other hosts with few carriers, 46 gave 0.1 to 3.3 times. That leaves out the cases that we call unresolved and ten whose guests lay in another place, and no larger amount was compared. The functionals share these errors, so their spread is no bound on them.", "lab check": "This method narrowly passed its lab check on crystals. r²SCAN (or PBEsol, for three with moments) was off by a factor of 1.32 on average, where our limit for passing is 1.35, against the measured residual resistivities of 21 crystals with 2 to 26% of vacancies or solutes. It gave 0.6 to 1.3 times the measured value, but 3.5 times for one nitride whose perfect crystal is unstable. It put in the right order all ten pairs that differ only in amount, and whose measured values differ by over 20%. None had interstitials or exchanged atoms, and none was of NiAl, TiN, Ru, Mo, Rh or Ir.", "results": {"r²SCAN": {"the residual resistivity, in µΩ·cm": 60.1, "the same from each cell alone, µΩ·cm": [63.8, 58.7, 57.7], "the same from η of 0.2 to 0.6 eV, µΩ·cm": 60.1, "the same for the perfect crystal, which should give zero, µΩ·cm": 0.0, "states at the Fermi level, per eV and atom": 0.29, "the perfect crystal's states there": 0.29}, "PBEsol": {"the residual resistivity, in µΩ·cm": 56.3, "the same from each cell alone, µΩ·cm": [59.7, 54.7, 54.5], "the same from η of 0.2 to 0.6 eV, µΩ·cm": 56.4, "the same for the perfect crystal, which should give zero, µΩ·cm": 0.0, "states at the Fermi level, per eV and atom": 0.3, "the perfect crystal's states there": 0.31}, "LDA": {"the residual resistivity, in µΩ·cm": 56.3, "the same from each cell alone, µΩ·cm": [59.6, 54.5, 54.7], "the same from η of 0.2 to 0.6 eV, µΩ·cm": 56.4, "the same for the perfect crystal, which should give zero, µΩ·cm": 0.0, "states at the Fermi level, per eV and atom": 0.3, "the perfect crystal's states there": 0.31}}, "the methods' range, as % of their mean": 7, "the resistivity over the number of defects for each 100 of all the sites, µΩ·cm": {"r²SCAN": 5.0, "PBEsol": 4.7, "LDA": 4.7}, "each element's rough share of the states at the Fermi level within the atoms' spheres, in r²SCAN, %": {"Cu": 88, "As": 12}, "the relaxed cells, in PBEsol": {"density, g/cm³": 9.02, "the perfect crystal's density, g/cm³": 9.37, "swelling over the perfect crystal with as many sites, % by volume (unsure by 0.5 points or more)": 6.1, "the largest principal strain of any cell against the perfect crystal, at equal volumes, % (unsure by up to 2 points)": 0.4, "rms move of the atoms from their sites, Å": 0.1, "shortest and typical distance from an atom of the first element to the nearest of the second, Å": {"As–As": [2.63, 2.94], "As–Cu": [2.38, 2.46], "Cu–Cu": [2.43, 2.5]}}, "the first cell": {"vectors, Å": [[3.626, -9.103, 9.081], [3.604, -7.294, -10.9], [12.656, 5.466, 0.017]], "atoms, Å": [["Cu", 16.19, -3.66, -9.12], ["Cu", 16.23, -5.49, -7.26], ["Cu", 16.25, -7.29, -5.42], ["Cu", 14.43, -10.9, -3.61], ["Cu", 16.25, -9.07, -3.6], ["Cu", 18.09, -7.29, -3.56], ["Cu", 16.21, -10.9, -1.76], ["Cu", 10.89, -5.54, -9.04], ["Cu", 12.66, -3.66, -9.01], ["Cu", 14.43, -1.83, -8.98], ["Cu", 9.08, -9.16, -7.23], ["Cu", 10.88, -7.35, -7.22], ["Cu", 12.7, -5.52, -7.22], ["Cu", 14.45, -3.65, -7.21], ["Cu", 9.08, -10.93, -5.45], ["Cu", 10.88, -9.14, -5.45], ["Cu", 12.67, -7.32, -5.44], ["Cu", 14.44, -5.48, -5.44], ["Cu", 16.2, -3.67, -5.42], ["Cu", 9.06, -12.73, -3.63], ["Cu", 10.86, -10.93, -3.63], ["Cu", 12.65, -9.12, -3.64], ["Cu", 14.45, -7.3, -3.66], ["Cu", 16.24, -5.46, -3.61], ["Cu", 9.05, -14.56, -1.81], ["Cu", 10.84, -12.73, -1.81], ["Cu", 12.61, -10.92, -1.81], ["Cu", 14.42, -9.05, -1.86], ["Cu", 16.24, -7.25, -1.8], ["Cu", 16.32, -9.02, 0.04], ["Cu", 18.07, -7.22, 0.02], ["Cu", 5.42, -7.27, -9.13], ["Cu", 9.06, -3.66, -9.07], ["Cu", 7.28, -7.37, -7.26], ["Cu", 9.08, -5.55, -7.21], ["Cu", 12.65, -1.8, -7.23], ["Cu", 14.45, -0.01, -7.24], ["Cu", 7.3, -9.17, -5.44], ["Cu", 9.08, -7.35, -5.44], ["Cu", 10.88, -5.55, -5.39], ["Cu", 12.68, -3.66, -5.4], ["Cu", 14.43, -1.84, -5.44], ["Cu", 7.29, -10.94, -3.61], ["Cu", 9.11, -9.12, -3.66], ["Cu", 10.88, -7.34, -3.63], ["Cu", 12.64, -5.49, -3.65], ["Cu", 14.42, -3.63, -3.64], ["Cu", 7.25, -12.71, -1.83], ["Cu", 9.08, -10.88, -1.84], ["Cu", 10.87, -9.1, -1.81], ["Cu", 12.63, -7.3, -1.82], ["Cu", 16.24, -3.63, -1.83], ["Cu", 7.21, -14.58, 0.04], ["Cu", 10.85, -10.89, 0.01], ["Cu", 12.59, -9.02, -0.01], ["Cu", 14.46, -7.29, 0.03], ["Cu", 16.27, -5.46, 0.03], ["Cu", 12.64, -10.93, 1.79], ["Cu", 14.48, -9.03, 1.87], ["Cu", 16.26, -7.25, 1.81], ["Cu", 3.57, -7.29, -7.29], ["Cu", 5.4, -5.45, -7.28], ["Cu", 7.23, -3.64, -7.27], ["Cu", 7.27, -5.48, -5.49], ["Cu", 9.02, -3.68, -5.44], ["Cu", 10.86, -1.84, -5.42], ["Cu", 12.64, -0.03, -5.44], ["Cu", 5.39, -9.11, -3.63], ["Cu", 7.3, -7.32, -3.64], ["Cu", 9.07, -5.56, -3.69], ["Cu", 10.88, -3.67, -3.64], ["Cu", 12.64, -1.83, -3.62], ["Cu", 14.42, -0.02, -3.61], ["Cu", 5.41, -10.91, -1.81], ["Cu", 9.08, -7.3, -1.82], ["Cu", 10.89, -5.53, -1.82], ["Cu", 12.64, -3.63, -1.8], ["Cu", 14.4, -1.81, -1.83], ["Cu", 7.18, -10.87, 0.03], ["Cu", 9.06, -9.08, 0.03], ["Cu", 10.83, -7.27, 0.01], ["Cu", 12.64, -5.47, 0.03], ["Cu", 14.42, -3.63, 0.03], ["Cu", 7.2, -12.74, 1.83], ["Cu", 9.01, -10.89, 1.83], ["Cu", 10.81, -9.09, 1.79], ["Cu", 12.66, -7.23, 1.78], ["Cu", 14.47, -5.45, 1.83], ["Cu", 16.26, -3.65, 1.82], ["Cu", 14.48, -7.23, 3.63], ["Cu", 16.26, -5.44, 3.61], ["Cu", 3.58, -5.47, -5.48], ["Cu", 5.42, -3.63, -5.49], ["Cu", 7.2, -1.85, -5.49], ["Cu", 3.53, -7.31, -3.64], ["Cu", 7.24, -3.66, -3.7], ["Cu", 9.05, -1.86, -3.65], ["Cu", 10.92, -0.01, -3.65], ["Cu", 12.64, 1.81, -3.61], ["Cu", 5.4, -7.27, -1.83], ["Cu", 7.23, -5.49, -1.78], ["Cu", 10.85, -1.84, -1.81], ["Cu", 12.64, -0.01, -1.8], ["Cu", 5.39, -9.1, 0.01], ["Cu", 7.24, -7.26, 0.03], ["Cu", 9.05, -5.51, 0.03], ["Cu", 10.9, -3.69, 0.03], ["Cu", 12.64, -1.83, 0.01], ["Cu", 14.4, -0.01, 0.01], ["Cu", 5.4, -10.88, 1.79], ["Cu", 7.2, -9.08, 1.8], ["Cu", 9.03, -7.27, 1.79], ["Cu", 10.86, -5.46, 1.81], ["Cu", 12.67, -3.65, 1.81], ["Cu", 14.43, -1.8, 1.84], ["Cu", 7.21, -10.92, 3.6], ["Cu", 8.97, -9.11, 3.53], ["Cu", 10.86, -7.26, 3.54], ["Cu", 12.7, -5.43, 3.59], ["Cu", 14.49, -3.61, 3.56], ["Cu", 12.7, -7.22, 5.42], ["Cu", 14.51, -5.45, 5.41], ["Cu", 3.58, -3.63, -3.62], ["Cu", 5.35, -1.8, -3.74], ["Cu", 10.76, -9.05, 5.31], ["Cu", 3.52, -5.46, -1.81], ["Cu", 10.93, 1.88, -1.83], ["Cu", 12.71, 3.65, -1.78], ["Cu", 5.44, -5.49, 0.08], ["Cu", 7.28, -3.69, 0.1], ["Cu", 10.9, -0.02, 0.06], ["Cu", 12.66, 1.79, 0.02], ["Cu", 5.41, -7.28, 1.83], ["Cu", 7.23, -5.49, 1.84], ["Cu", 9.06, -3.73, 1.92], ["Cu", 10.94, -1.84, 1.94], ["Cu", 12.65, -0.01, 1.85], ["Cu", 5.41, -9.09, 3.58], ["Cu", 7.15, -7.29, 3.57], ["Cu", 9.01, -5.48, 3.61], ["Cu", 10.87, -3.64, 3.64], ["Cu", 12.71, -1.77, 3.65], ["Cu", 14.48, -0.01, 3.63], ["Cu", 5.43, -10.96, 5.47], ["Cu", 7.13, -9.17, 5.42], ["Cu", 14.54, -1.72, 5.47], ["Cu", 10.86, -7.35, 7.24], ["Cu", 12.72, -5.41, 7.25], ["Cu", 14.52, -3.6, 7.31], ["Cu", 1.75, -3.66, -1.79], ["Cu", 3.56, -1.82, -1.81], ["Cu", 5.31, 0.03, -1.83], ["Cu", 3.53, -3.65, 0.08], ["Cu", 5.43, -1.78, 0.07], ["Cu", 7.26, -0.02, 0.05], ["Cu", 9.09, 1.78, 0.06], ["Cu", 3.61, -5.44, 1.85], ["Cu", 5.44, -3.65, 1.85], ["Cu", 7.23, -1.86, 1.91], ["Cu", 9.07, 0.01, 1.93], ["Cu", 10.85, 1.77, 1.89], ["Cu", 3.62, -7.24, 3.62], ["Cu", 5.42, -5.45, 3.63], ["Cu", 7.25, -3.67, 3.65], ["Cu", 9.07, -1.85, 3.69], ["Cu", 10.88, -0.02, 3.69], ["Cu", 5.43, -7.24, 5.43], ["Cu", 7.18, -5.44, 5.44], ["Cu", 9.02, -3.63, 5.46], ["Cu", 10.84, -1.8, 5.47], ["Cu", 5.47, -9.1, 7.32], ["Cu", 7.17, -7.27, 7.29], ["Cu", 8.97, -5.46, 7.27], ["Cu", 1.82, -1.83, 0.01], ["Cu", 3.61, -0.04, -0.02], ["Cu", 5.42, 1.76, -0.01], ["Cu", 1.76, -3.73, 1.76], ["Cu", 3.7, -1.84, 1.79], ["Cu", 5.52, -0.06, 1.87], ["Cu", 3.65, -3.66, 3.61], ["Cu", 3.69, -5.43, 5.45], ["Cu", 3.7, -7.23, 7.27], ["Cu", 3.67, -7.26, -10.87], ["As", 14.43, -12.91, -1.89], ["As", 18.11, -9.08, -1.77], ["As", 14.44, -10.61, 0.01], ["As", 7.37, -5.6, -9.06], ["As", 5.4, -9.17, -7.59], ["As", 10.86, -3.77, -7.12], ["As", 5.42, -11.04, -5.33], ["As", 14.44, -5.47, -1.79], ["As", 8.92, -12.61, -0.01], ["As", 5.44, -7.35, -5.48], ["As", 7.22, -9.08, -1.81], ["As", 12.65, -9.1, 3.6], ["As", 5.4, -5.47, -3.64], ["As", 9.11, -3.85, -1.92], ["As", 16.35, -3.63, 5.48], ["As", 18.03, -7.28, 3.64], ["As", 5.29, -3.62, -1.57], ["As", 7.06, -1.63, -1.95], ["As", 9.18, 0.16, -1.88], ["As", 3.58, -7.29, -0.01], ["As", 9.16, -1.88, 0.36], ["As", 8.83, -7.37, 5.37], ["As", 10.86, -5.47, 5.42], ["As", 12.79, -3.48, 5.46], ["As", 10.86, 3.67, 0.01]]}, "run_times": ["relaxations with the learned potential PET-MAD, and not DFT, 4 runs (208 atoms): 30 to 42 s each on 4 vCPUs (AMD EPYC, Intel Xeon).", "PBEsol relaxation, in VASP, 4 runs (208 atoms): 903 to 4,576 s each on 32 vCPUs (AMD EPYC, Intel Xeon).", "r²SCAN single point with optical matrix elements, in VASP, 6 runs (208 atoms): 2,275 to 4,808 s each on 32 vCPUs (AMD EPYC, Intel Xeon).", "PBEsol single point with optical matrix elements, in VASP, 6 runs (208 atoms): 2,152 to 4,008 s each on 32 vCPUs (AMD EPYC, Intel Xeon).", "LDA single point with optical matrix elements, in VASP, 6 runs (208 atoms): 2,208 to 3,224 s each on 32 vCPUs (AMD EPYC, Intel Xeon)."]}